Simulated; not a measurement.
{"formula": "VGa2Al", "space_group": "I-4m2", "property": "plasma frequency and Fermi velocity", "method": {"name": "r²SCAN", "program": "The DFT code and BoltzTraP2 26.3.1", "known_error": "In our tests on 28 metals, its plasma frequencies missed the measured ones by 13% in the median and were mostly too high, most of all in the magnets Fe and FeSn, at 1.7 and 2.6 times the measured."}, "notes": ["BoltzTraP2 interpolated the bands from 6517 irreducible k-points. The sums over the Fermi surface are at 300 K, without spin–orbit coupling. The plasma frequency is Drude's, unscreened. All electrons are taken to have one mean free path λ, which isn't calculated. Correlations that make electrons heavier are left out."], "caution": "Some of these results are doubtful; see the notes after them.", "structure": {"cell": {"a": 3.7, "c": 8.375}, "sites": [["V", "2a", 0, 0, 0], ["Ga", "2b", 0, 0, 0.5], ["Ga", "2c", 0, 0.5, 0.25], ["Al", "2d", 0, 0.5, 0.75]], "relaxed_in": "r²SCAN", "starting_structure": "a calculated one from the Alexandria database"}, "values": {"plasma_frequency_eV": 1.44, "rms_fermi_velocity_1e5_m_per_s": 2.64, "resistivity_times_mean_free_path_1e-16_ohm_m2": 75.2, "lowest_plasma_frequency_eV": 1.3, "highest_plasma_frequency_eV": 1.5, "resistivity_times_mean_free_path_along_best_axis_1e-16_ohm_m2": 73.4, "resistivity_times_mean_free_path_along_worst_axis_1e-16_ohm_m2": 79.3}, "ground_state": {"method": "r²SCAN", "program": "dft", "energy_above_hull_meV_per_atom": 20, "magnetic_order": "none"}, "notes_on_the_results": {"notes": ["The plasma frequency is 1.50 eV in the ab plane and 1.30 along c, with a root mean square of 1.44. On their own k-mesh, these sums have 0.16 states per eV and atom at the Fermi level.", "The resistivity times λ is 73.4 × 10⁻¹⁶ Ω m² in the ab plane and 79.3 along c, with a harmonic mean of 75.2.", "In this method it has few carriers, whose number rests on a slight overlap of the bands, so these figures are only rough."]}, "run_times": {"this_property": ["r²SCAN single point with band energies, 7 runs (4 atoms, 864 k-points): from 9 s (bands at 320 k-points) to 19 s (bands at 728 k-points) on 4 vCPUs (AMD EPYC), summing to 83 s.", "r²SCAN single point with band energies, 3 runs (4 atoms, 864 k-points): from 17 s (bands at 2,266 k-points) to 18 s (bands at 3,258 k-points) on 16 vCPUs (AMD EPYC), summing to 52 s.", "BoltzTraP2, band interpolation and Boltzmann transport, 4 runs (4 atoms, 4 bands): from 5 s (153 irreducible k-points) to 53 s (2,266 irreducible k-points) on 4 vCPUs (AMD EPYC), summing to 71 s.", "BoltzTraP2, band interpolation and Boltzmann transport (4 atoms, 5 bands, 6,517 irreducible k-points): 3.2 min on 32 vCPUs (Intel Xeon).", "Together these used 2.1 vCPU-hours."]}}